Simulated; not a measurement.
{"formula": "Ba2YInSe5", "space_group": "Cmc2_1", "property": "large polarons", "method": {"name": "r²SCAN+rVV10, by Fröhlich's model and Feynman's solution of it, from the band masses, the Born charges and the vibrations at Γ, with the response to a field in r²SCAN", "program": "dft", "known_error": "In our tests on six simple semiconductors and halides, the electrons' coupling lay within 20% of the value that follows from measurements in five (listed by Devreese, arXiv:cond-mat/0004497) and was half of it in CuCl (whose measured phonon we took from memory), and holes, edges of d or f bands and compounds of Pb, Bi or Po weren't tested."}, "notes": ["Spin–orbit coupling is left out. Where an edge is made of the levels of In or Se, other than s levels, it can change that carrier's mass severalfold, and the other values change with the mass.", "Masses are in electron masses, at the polar phonons' energy from each band edge, and α is the Fröhlich coupling. The model leaves out short-range forces, which can trap a carrier whatever its α.", "The remaining notes are on the crystal's structure and ground state.", "The gap in r²SCAN+rVV10 is typically 20 to 30% too narrow, by our tests."], "structure": {"cell": {"a": 4.27, "b": 18.811, "c": 13.322}, "sites": [["Ba", "4a", 0, 0.1172, 0], ["Ba", "4a", 0, 0.1325, 0.3679], ["Y", "4a", 0, 0.2107, 0.6639], ["In", "4a", 0, 0.4482, 0.2449], ["Se", "4a", 0, 0.05, 0.6314], ["Se", "4a", 0, 0.291, 0.0238], ["Se", "4a", 0, 0.3129, 0.3127], ["Se", "4a", 0, 0.3568, 0.6813], ["Se", "4a", 0, 0.4948, 0.9163]], "relaxed_in": "r²SCAN+rVV10", "starting_structure": "a measured one from the Crystallography Open Database"}, "values": {"electron_frohlich_coupling": 1.12, "electron_polaron_binding_meV": 25, "electron_polaron_mass_m_e": 0.31, "hole_frohlich_coupling": 2.06, "hole_polaron_binding_meV": 47, "hole_polaron_mass_m_e": 1.3, "mean_longitudinal_polar_phonon_meV": 22}, "ground_state": {"method": "r²SCAN+rVV10", "program": "dft", "energy_above_hull_meV_per_atom": 0, "magnetic_order": "none"}, "notes_on_the_results": {"notes": ["ε∞ is 6.10 and ε₀ is 13.0, and 1/ε∞ − 1/ε₀, as a mean over directions, is 0.0871. The longitudinal polar modes that screen most lie between 12 and 30 meV.", "Electrons, at Γ: the conductivity mass is 0.25, and α uses ⟨√m⟩² = 0.26. Summed over the polar modes, α is 1.12, and with a mean phonon of 22 meV the length √(ħ/2mω) is 26.1 Å. The polaron is bound by 24.9 meV, and its mass is 0.31.", "Holes, at Γ: the conductivity mass is 0.73, and α uses ⟨√m⟩² = 0.89. Summed over the polar modes, α is 2.06, and with a mean phonon of 22 meV the length √(ħ/2mω) is 13.9 Å. The polaron is bound by 46.7 meV, and its mass is 1.3. With the band's anisotropy, the coupling adds to the polaron's mass, to first order, as α = 2.96 would in a round band. By direction and band, the masses run from about 0.22 to 2.2 or more, so one mass stands for them only roughly. The band is no ellipsoid, and by a rough estimate its warping could change the polaron's mass by a tenth to a fifth.", "Each band within 0.12 eV of an edge is calculated out to 0.4 Å⁻¹ from it, and interpolated smoothly between the calculated directions. The conductivity mass is from the carriers' mean squared speed in those bands, by Boltzmann's weights. Their kT is set to two fifths of the phonons' energy, so that a parabolic band's current would be carried at that energy.", "For the coupling and the range of masses, a band is taken as a parabola in each direction, which understates α and the polaron's mass where it flattens further out. Where it doesn't reach the phonons' energy, the parabola is fitted where it comes nearest to that, and is rough. In the coupling, a split-off band counts by its Boltzmann factor at 300 K, or is left out if it's over 0.04 eV away and flat in some direction. A polaron's mass is the conductivity mass times the factor that Feynman's whole solution gives for the ellipsoid that best fits its band."]}, "run_times": {"this_property": ["r²SCAN+rVV10 finite-difference Γ-point phonons with their ground state (18 atoms, 40 k-points): 5.8 min on 16 vCPUs (AMD EPYC).", "r²SCAN DFPT permittivity and Born charges with their ground state (18 atoms, 40 k-points, further k-points of its own for the field's response): 90 s on 16 vCPUs (AMD EPYC).", "r²SCAN+rVV10 single point with band energies (18 atoms, 20 k-points, bands at 56 k-points): 30 s on 16 vCPUs (AMD EPYC).", "Together these used 2.1 vCPU-hours."]}}